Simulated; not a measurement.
{"conductor": "Pd2Si (Fe2P type)", "space_group": "P-62m (189)", "shape": "a free-standing (11-20) film whose faces are the two unlike sides of one cut, with the upper ending in Pd that, as cut, lies 0.44 Å above the next layer, of Pd", "atoms_in_the_bare_cut's_repeat": "Pd12Si6", "nominal_thickness_nm_at_r²SCAN's_lattice": 0.65, "series": ["The (11-20) films of Pd2Si (Fe2P type) whose faces are the two unlike sides of one cut, with the upper ending in Pd that, as cut, lies 0.44 Å above the next layer, of Pd", "Conductors' bare films of about 0.7 nm in thickness"], "about": "The ballistic conductance counts the channels that are open along the current, with the atoms at rest. It's the most that this perfect periodic structure could pass, with ideal contacts, and isn't a resistivity: a real line conducts far less once it's longer than a mean free path, and roughness can scatter its surface's states most.", "method": "Plane-wave PAW DFT in VASP, in r²SCAN, PBEsol, RPBE and PBEsol+SOC, at 450 eV, with the datasets Si and Pd, about 15 Å of vacuum and no dipole correction. The structure is r²SCAN's, and in PBEsol and RPBE it's scaled evenly to that method's own bulk volume, without being relaxed again. PBEsol+SOC adds spin–orbit coupling to PBEsol's converged potential, without further self-consistency. The self-consistent run, which gives the work function, has a Gaussian smearing of 0.06 eV, and k-points that span 60 Å or more. In its fixed potential we took the bands and their slopes at 52 k-points in r²SCAN. Our own script then continued each level linearly across its cell of that mesh, found the chemical potential at 300 K, and averaged the number of open channels over the electrons' energies. The bulk's values are calculated likewise, along the same direction. The nominal thickness is that of a layer that holds the conductor's atoms at the bulk's mean volume for an atom. The excess energy is at 0 K, over as much of the bulk crystal as its atoms make. 1 fΩ m² is 10⁻¹⁵ Ω m², and one quantum is 77.5 µS.", "structure_found_by": "It's a flat cut through the crystal. It keeps r²SCAN's bulk lattice along its plane, in the shortest repeat. PBEsol relaxed all its atoms, both as cut and from a shaken start with no symmetry. The shaken one ended no lower, to within 7 meV, so r²SCAN then relaxed the other. Longer repeats and other packings weren't searched, so it needn't be the lowest form, and a real film might reconstruct or break up. r²SCAN's relaxation has 0.1 eV of smearing, and k-points that span 40 Å or more. With those it also tried a start with parallel moments and one with mixed signs. No moment of 0.1 μB stayed that lowers the cell by 3 meV, so the final runs start with no spin.", "tests": "Our sums gave free electrons' exact conductance within 1% in one, two and three dimensions, but they can miscount at a node or a small gap, usually upwards, unless the mesh there is very fine. Several metals' bulk conductances are within about 1% of those that a second code, our DFT code, gave by another method, and CoSi's and CuAl2's within 3%. A finer mesh moved most tested bulks' by at most about 1%. In seven films, of Cu, Ru, Mo, NiAl, MoP, CoSi and NbAs, a cutoff of 600 eV, 5 Å more vacuum, denser k-points or a finer mesh for the bands moved r²SCAN's conductance by at most 1.1%, its excess energy by 0.4% and its work function by 0.03 eV (0.7%). ", "lab_check": "The conductance hasn't been checked against measurements. The work functions missed our check, on 24 clean faces of ten elements, in films of 1.5 nm or more, against Derry, Kern and Worth's recommended values (as arXiv:1902.07811 quotes them). On average r²SCAN's were 0.28 eV (5.9%) off, PBEsol's 0.20 eV (4.2%) and RPBE's 0.41 eV (8.7%), mostly too low, where our mark was 5%. Their changes between faces were 38 to 43% off, against a mark of 35%, though about 89% had the right sign.", "results": {"r²SCAN": {"ballistic_conductance_along": {"[0001]": {"in_quanta_of_2e2_over_h_per_nm_of_width": 4.57, "per_area_of_the_cross_section_per_fOhm_m2": 0.546, "the_bulk's_per_fOhm_m2": 0.469, "over_the_bulk's": 1.16, "quanta_with_the_chemical_potential_shifted_by_eV": {"-0.2": 5.23, "-0.1": 5.41, "+0.1": 4.03, "+0.2": 3.48}}, "[1-100]": {"in_quanta_of_2e2_over_h_per_nm_of_width": 3.61, "per_area_of_the_cross_section_per_fOhm_m2": 0.431, "the_bulk's_per_fOhm_m2": 0.351, "over_the_bulk's": 1.23, "quanta_with_the_chemical_potential_shifted_by_eV": {"-0.2": 3.98, "-0.1": 3.92, "+0.1": 3.09, "+0.2": 2.51}}}, "density_of_states_at_the_chemical_potential_per_eV_and_atom_of_the_conductor": 0.311, "the_bulk's_density_of_states": 0.192, "mean_of_the_two_faces'_work_functions_eV": 4.55, "excess_energy_eV_per_atom": 0.453, "excess_energy_per_nominal_surface_J_m2": 1.66}, "PBEsol": {"lengths_scaled_by": 0.9935, "ballistic_conductance_along": {"[0001]": {"in_quanta_of_2e2_over_h_per_nm_of_width": 4.63, "per_area_of_the_cross_section_per_fOhm_m2": 0.557, "the_bulk's_per_fOhm_m2": 0.478, "over_the_bulk's": 1.17, "quanta_with_the_chemical_potential_shifted_by_eV": {"-0.2": 5.2, "-0.1": 5.23, "+0.1": 4.21, "+0.2": 3.85}}, "[1-100]": {"in_quanta_of_2e2_over_h_per_nm_of_width": 3.67, "per_area_of_the_cross_section_per_fOhm_m2": 0.442, "the_bulk's_per_fOhm_m2": 0.345, "over_the_bulk's": 1.28, "quanta_with_the_chemical_potential_shifted_by_eV": {"-0.2": 4.08, "-0.1": 4.1, "+0.1": 3.13, "+0.2": 2.64}}}, "density_of_states_at_the_chemical_potential_per_eV_and_atom_of_the_conductor": 0.328, "the_bulk's_density_of_states": 0.198, "mean_of_the_two_faces'_work_functions_eV": 4.66, "excess_energy_eV_per_atom": 0.494, "excess_energy_per_nominal_surface_J_m2": 1.83}, "RPBE": {"lengths_scaled_by": 1.0131, "ballistic_conductance_along": {"[0001]": {"in_quanta_of_2e2_over_h_per_nm_of_width": 4.66, "per_area_of_the_cross_section_per_fOhm_m2": 0.55, "the_bulk's_per_fOhm_m2": 0.475, "over_the_bulk's": 1.16, "quanta_with_the_chemical_potential_shifted_by_eV": {"-0.2": 4.97, "-0.1": 5.47, "+0.1": 3.81, "+0.2": 3.53}}, "[1-100]": {"in_quanta_of_2e2_over_h_per_nm_of_width": 3.57, "per_area_of_the_cross_section_per_fOhm_m2": 0.421, "the_bulk's_per_fOhm_m2": 0.355, "over_the_bulk's": 1.19, "quanta_with_the_chemical_potential_shifted_by_eV": {"-0.2": 3.82, "-0.1": 3.89, "+0.1": 2.94, "+0.2": 2.39}}}, "density_of_states_at_the_chemical_potential_per_eV_and_atom_of_the_conductor": 0.349, "the_bulk's_density_of_states": 0.212, "mean_of_the_two_faces'_work_functions_eV": 4.39, "excess_energy_eV_per_atom": 0.354, "excess_energy_per_nominal_surface_J_m2": 1.27}, "PBEsol+SOC": {"lengths_scaled_by": 0.9935, "ballistic_conductance_along": {"[0001]": {"in_quanta_of_2e2_over_h_per_nm_of_width": 4.62, "per_area_of_the_cross_section_per_fOhm_m2": 0.556, "the_bulk's_per_fOhm_m2": 0.475, "over_the_bulk's": 1.17, "quanta_with_the_chemical_potential_shifted_by_eV": {"-0.2": 5.19, "-0.1": 5.26, "+0.1": 4.12, "+0.2": 3.66}}, "[1-100]": {"in_quanta_of_2e2_over_h_per_nm_of_width": 3.59, "per_area_of_the_cross_section_per_fOhm_m2": 0.432, "the_bulk's_per_fOhm_m2": 0.342, "over_the_bulk's": 1.26, "quanta_with_the_chemical_potential_shifted_by_eV": {"-0.2": 4.0, "-0.1": 3.97, "+0.1": 3.01, "+0.2": 2.61}}}, "density_of_states_at_the_chemical_potential_per_eV_and_atom_of_the_conductor": 0.334, "the_bulk's_density_of_states": 0.199}}, "agreement_on_the_conductance_per_area": {"[0001]": {"range_across_methods_as_percent_of_their_mean": 2, "it_is": "above the bulk's in every method"}, "[1-100]": {"range_across_methods_as_percent_of_their_mean": 5, "it_is": "above the bulk's in every method"}}, "inside_the_film": {"about": "In r²SCAN. The shares of the conductance along [0001] weigh each state by its projections on the atoms' spheres, which favour d orbitals.", "layers": 10, "spacings_of_the_top_layers_in_the_bulk_and_here_A": [[0.44, 0.659], [0.585, 0.365], [0.69, 0.543]], "percent_of_the_conductance_by_layer_from_the_top": [["Pd", 7.2], ["Pd2", 17.6], ["Pd", 7.8], ["Si3", 7.8], ["Pd2", 12.5], ["Pd", 5.4], ["Pd2", 12.4], ["Pd", 9.0], ["Si3", 8.2], ["Pd2", 12.1]]}, "structure_in_r²SCAN": {"repeat_A": [[3.5042, 0.0, 0.0], [0.0, 11.2221, 0.0]], "currents'_directions": {"[0001]": [1.0, 0.0, 0.0], "[1-100]": [0.0, 1.0, 0.0]}, "atoms_A": [["Pd", 0.0, 7.116, 7.556], ["Pd", 0.0, 4.106, 7.556], ["Si", 1.752, 5.611, 8.241], ["Si", 0.0, 1.861, 8.472], ["Si", 0.0, 9.361, 8.472], ["Pd", 1.752, 0.0, 8.981], ["Pd", 1.752, 3.37, 9.61], ["Pd", 1.752, 7.852, 9.61], ["Pd", 0.0, 5.611, 10.028], ["Pd", 0.0, 1.435, 10.786], ["Pd", 0.0, 9.787, 10.786], ["Si", 1.752, 0.0, 11.734], ["Si", 0.0, 7.392, 11.692], ["Si", 0.0, 3.83, 11.692], ["Pd", 1.752, 5.611, 12.248], ["Pd", 1.752, 8.693, 12.613], ["Pd", 1.752, 2.529, 12.613], ["Pd", 0.0, 0.0, 13.272]]}, "run_times": ["r²SCAN relaxation of a bulk crystal, in VASP, 2 runs (9 atoms): 97 to 179 s each on 16 vCPUs (AMD EPYC, Intel Xeon).", "r²SCAN bands of a bulk crystal, in VASP (9 atoms): 724 s on 32 vCPUs (AMD EPYC).", "PBEsol relaxation of a bulk crystal, in VASP, 2 runs (9 atoms): 49 to 246 s each on 16 vCPUs (AMD EPYC).", "PBEsol bands of a bulk crystal, in VASP (9 atoms): 239 s on 32 vCPUs (AMD EPYC).", "RPBE relaxation of a bulk crystal, in VASP, 2 runs (9 atoms): 89 to 162 s each on 16 vCPUs (AMD EPYC).", "RPBE bands of a bulk crystal, in VASP (9 atoms): 246 s on 32 vCPUs (AMD EPYC).", "PBEsol bands with spin–orbit coupling of a bulk crystal, in VASP (9 atoms): 772 s on 32 vCPUs (AMD EPYC).", "PBEsol relaxation of a film, in VASP, 2 runs (18 atoms): 516 to 942 s each on 32 vCPUs (AMD EPYC).", "r²SCAN relaxation of a film, in VASP (18 atoms): 878 s on 32 vCPUs (AMD EPYC).", "r²SCAN single point of a film, in VASP, 2 runs (18 atoms): 467 to 559 s each on 32 vCPUs (AMD EPYC).", "r²SCAN bands of a film, in VASP (18 atoms): 1,575 s on 32 vCPUs (AMD EPYC).", "r²SCAN single point of a bulk crystal, in VASP (9 atoms): 418 s on 16 vCPUs (Intel Xeon).", "PBEsol bands of a film, in VASP (18 atoms): 519 s on 32 vCPUs (Intel Xeon).", "PBEsol single point of a bulk crystal, in VASP (9 atoms): 165 s on 16 vCPUs (AMD EPYC).", "RPBE bands of a film, in VASP (18 atoms): 547 s on 32 vCPUs (AMD EPYC).", "RPBE single point of a bulk crystal, in VASP (9 atoms): 224 s on 16 vCPUs (AMD EPYC).", "PBEsol bands with spin–orbit coupling of a film, in VASP (18 atoms): 1,931 s on 32 vCPUs (Intel Xeon)."]}